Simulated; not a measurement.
{"formula": "Y6Mg23Au", "space_group": "Fm-3m", "property": "optical response and colour of a metal", "method": {"name": "r²SCAN", "program": "dft", "known_error": "In our tests on 21 metals, its reflectance near 633 nm missed the measured one by 4 percentage points in the median, but by 19 to 28 in copper, TiN and AuAl₂, and in an earlier test by 38 in VN."}, "notes": ["The spectrum is that of independent particles, without local fields or spin–orbit coupling. The free electrons' damping isn't calculated, but taken as 0.1 eV. The transitions between bands are smeared by 0.1 eV, and their lifetimes, which would smooth peaks and dips, are left out.", "A reflectance is a flat surface's at normal incidence, and the colour is that of its mirror reflection in daylight. They and ε are means over polarisations. The film is free-standing and has that mean ε, and the sunlight is AM1.5G. The sphere is far smaller than the wavelength, and a value for a range is a mean over photon energy. The dip is the lowest clear local minimum from 390 to 750 nm, and its place is only rough.", "The lowest plasmon is taken as the first energy at which ε₁ rises through zero with an ε₂ under 2, or under 5 if that zero is sharp. The strongest peak of energy loss can lie far higher. Over 8 eV ε₁ often grazes zero, so the plasmon can be many eV wide, and another zero could have counted. Its energy hasn't been tested against measurement."], "structure": {"cell": {"a": 14.333}, "sites": [["Y", "24e", 0.2989, 0, 0], ["Mg", "4a", 0, 0, 0], ["Mg", "24d", 0, 0.25, 0.25], ["Mg", "32f", 0.1211, 0.1211, 0.1211], ["Mg", "32f", 0.3307, 0.3307, 0.3307], ["Au", "4b", 0.5, 0.5, 0.5]], "relaxed_in": "r²SCAN", "starting_structure": "a guess, made by putting other elements into another crystal's structure, and relaxing or resizing it with learned potentials"}, "values": {"unscreened_plasma_energy_of_free_electrons_eV": 2.35, "lowest_plasmon_eV": 11.38, "interband_onset_eV": null, "reflectance_percent": {"450 nm": 69, "550 nm": 68, "633 nm": 69, "650 nm": 67}, "permittivity_at_633_nm": {"ε1": -13, "ε2": 21}, "dip_in_reflectance": {"wavelength_nm": 690, "reflectance_percent": 64}, "interband_ε2": {"0.5 eV": 109, "0.75 eV": 67, "1 eV": 54, "1.25 eV": 38, "1.5 eV": 22, "2 eV": 19, "3 eV": 8.0, "5 eV": 2.8}, "plasmonic_quality_−ε1/ε2_at_633_nm": 0.63, "colour_CIELAB": {"L*": 86, "a*": 0, "b*": 0, "C*": 1}, "sunlight_absorbed_by_an_opaque_piece_percent": 29, "daylight_through_a_10_nm_film_percent": 23, "absorption_of_a_small_sphere_in_water_um2_per_um3": {"400 to 700 nm": 16, "700 to 1350 nm": 4.0}, "mean_interband_ε2_from_800_to_2500_nm": 55}, "ground_state": {"method": "r²SCAN", "program": "dft", "energy_above_hull_meV_per_atom": 9, "magnetic_order": "none"}, "notes_on_the_results": {"notes": ["With the transitions between bands, the lowest plasmon lies at 11.38 eV, where the mean ε₁ rises through zero and ε₂, with the free electrons' part, is 0.16.", "The mean ε₂ of the transitions between bands is already over 1 at 0.3 eV, the lowest energy that is looked at, so no onset is given. A clear window, in which it stays under 1 just above the plasmon, is looked for only where the plasmon lies under 5 eV.", "The absorption of a small sphere of it in water has no strong, clear peak between 0.5 and 5 eV, but rises to 194 μm² per μm³ by 5 eV. The sphere's plasmon needs ε₁ near −3.5 and a small ε₂."]}, "run_times": {"this_property": ["r²SCAN single point with independent-particle optics (30 atoms, 5×5×5 k-mesh, 392 bands, k·p interpolation between the k-points): 39 s on 16 vCPUs (AMD EPYC)."]}}